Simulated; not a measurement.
{"reaction": "AlMeCl2(NHMe2) → AlMeCl2 + HNMe2", "what": "Loss of NHMe2 from dichloro(dimethylamine)(methyl)aluminium as a neutral molecule, in the gas", "ligands": {"Me": "methyl", "NHMe2": "dimethylamine"}, "about": "Each species is calculated as one uncharged molecule in vacuum, in its lowest form found, whatever its form in a real solid, liquid or vapour. Molecules are chosen to fill series, and some have never been made.", "series": ["Loss of L from AlMeCl2L as a neutral molecule, in the gas"], "method": {"program": "The DFT code, in Gaussian basis sets, with all electrons and scalar relativity (X2C).", "structures": "Shapes, conformers and spins were searched with the learned potential OrbMol-v2. The lowest few of each spin were then relaxed in PBE0-D3(BJ), which also gave the harmonic vibrations. That used x2c-TZVPPall on C and H, and the energies' basis on other atoms.", "energies": "Single points on those structures, each with a search for lower electronic states, in x2c-TZVPPall (quadruple zeta from K on) with added diffuse functions, and with no counterpoise correction. Open shells are unrestricted, and so is a singlet where that lowers it. Each species has the spin that is lowest in ωB97M-V, which is the main method. ωB97M(2) is a double hybrid.", "CCSD(T)": "On restricted Hartree–Fock orbitals, in x2c-TZVPPall, plus MP2's change on going to x2c-QZVPPall with added diffuse functions. Hf to Hg instead have cc-pwCVTZ-PP and cc-pwCVQZ-PP, with core potentials. The valence is correlated, with any shells just under it, and the rest is frozen. It isn't extrapolated to a complete basis.", "thermal_terms": "An ideal gas at 1 bar, of rigid rotors with PBE0-D3(BJ)'s unscaled harmonic vibrations. The entropy of modes under about 100 cm⁻¹ is damped by Grimme's formula. Only one conformer counts, so entropies and free energies of floppy molecules are rough. All the methods share these terms, and the spin–orbit shift.", "charges_and_bond_orders": "Intrinsic charges and spin populations come from the DFT code's own form of intrinsic atomic orbitals, and bond orders are Wiberg–Mayer indices in similar orbitals.", "spin_orbit_coupling": "Only degenerate radicals' first-order lowering is counted, from their PBE0 orbitals, or for a free atom from the DFT code's built-in PBE atom."}, "check_against_measurements": "On 25 measured binding enthalpies of neutral ligands (mostly CO on transition metals, and amines and ethers on group 13), ωB97M-V is off by a mean of 13 kJ/mol (12%), and misses the marks that were set beforehand. Its changes between like molecules are 52% off, and 23 of the 27 clear ones have the right sign. The other methods' mean errors are PBE0-D3(BJ) 14% (a miss), r²SCAN-D4 17% (a miss), ωB97M(2) 27% (a miss), CCSD(T) 9.9% on 18. CCSD(T)'s leaves out 2 cases with a free Cu atom or opposed spins, withheld by a rule made after this check showed that such values can be far off.", "check_of_the_search": "Of 139 random reactions that were searched again, with 2.5 times the effort and other random starts, 0 of 263 species and 2 of 32 saddles came out over 4 kJ/mol lower. The largest fall in a barrier was 41 kJ/mol (13%). The reaction enthalpies moved by a mean of 0.1 kJ/mol (0.04%). That leaves out 1 whose repeat hadn't ended.", "products_less_reactants": {"enthalpy_at_298_K_kJ_per_mol": {"ωB97M-V": 155.7, "PBE0-D3(BJ)": 155.1, "r²SCAN-D4": 155.5, "ωB97M(2)": 157.0, "CCSD(T)": 158.0}, "agreement": "The 5 values agree on its sign. They span 3 kJ/mol, or 2% of ωB97M-V's.", "its_parts_kJ_per_mol": {"ωB97M-V electronic energy": 165.4, "spin–orbit shift": 0.0, "PBE0-D3(BJ) zero-point energy": -11.1, "heating to 298 K": 1.4}, "PBE0-D3(BJ)_entropy_at_298_K_J_per_mol_K": 178, "ωB97M-V_Gibbs_energy_at_1_bar_kJ_per_mol": {"298 K": 103, "500 K": 66, "700 K": 31}, "D3(BJ)_dispersion's_part_of_PBE0's_value_kJ_per_mol": 18.8}, "the_broken_bond_in_PBE0-D3(BJ)": {"ligand": "NHMe2", "distances_Å": {"Al–N": 2.019}, "bond_order": 0.41, "relaxed_force_constant_N_per_m": 134, "ligand's_intrinsic_charge_e": 0.27, "ligand's_Bader_charge_e": 0.03, "electronic_energy_to_part_the_unrelaxed_fragments_kJ_per_mol": 200, "their_relaxation_afterwards_kJ_per_mol": {"the rest": -31, "the ligand": -4}}, "ceilings_on_the_rate": {"method": "A rough ceiling, as no path was searched: the equilibrium constant, times the rate at which the two products would rejoin if every collision of hard spheres 5 Å across did so, and at most kT/h. A barrier to rejoining, a change of spin or the need to line up makes the real rate lower, perhaps by powers of ten. It's the forward rate alone, in the high-pressure limit, so a small molecule at a reactor's pressure can be far slower, and a surface far faster. The rates aren't checked against measurements, and an error of 10 kJ/mol changes one 8-fold at 300 °C. The methods share their entropies, whose error can be tenfold too, and isn't in the spread.", "200 °C": {"log10_of_the_rate_per_s": {"ωB97M-V": 2.0, "PBE0-D3(BJ)": 2.1, "r²SCAN-D4": 2.0, "ωB97M(2)": 1.9, "CCSD(T)": 1.8}, "spread_across_methods_in_powers_of_ten": 0.3, "in_ωB97M-V": {"set_by": "the products' parting", "ΔH_kJ_per_mol": 154, "log10_of_the_prefactor_of_exp(−ΔH/RT)_per_s": 19.0}}, "300 °C": {"log10_of_the_rate_per_s": {"ωB97M-V": 5.0, "PBE0-D3(BJ)": 5.0, "r²SCAN-D4": 5.0, "ωB97M(2)": 4.8, "CCSD(T)": 4.7}, "spread_across_methods_in_powers_of_ten": 0.3, "in_ωB97M-V": {"set_by": "the products' parting", "ΔH_kJ_per_mol": 152, "log10_of_the_prefactor_of_exp(−ΔH/RT)_per_s": 18.8}}, "400 °C": {"log10_of_the_rate_per_s": {"ωB97M-V": 7.0, "PBE0-D3(BJ)": 7.1, "r²SCAN-D4": 7.0, "ωB97M(2)": 6.9, "CCSD(T)": 6.8}, "spread_across_methods_in_powers_of_ten": 0.2, "in_ωB97M-V": {"set_by": "the products' parting", "ΔH_kJ_per_mol": 151, "log10_of_the_prefactor_of_exp(−ΔH/RT)_per_s": 18.7}}}, "species": [{"species": "AlMeCl2(NHMe2)", "name": "dichloro(dimethylamine)(methyl)aluminium", "formula": "C3H10AlCl2N", "spin": "singlet", "starts_relaxed": {"by the learned potential": 40, "by DFT, until clearly higher": 2}, "in_PBE0-D3(BJ)": {"bonds_to_the_centre": [{"ligand": "Me", "count": 1, "distances_Å": {"Al–C": 1.947}, "bond_order": 0.79, "relaxed_force_constant_N_per_m": 235, "ligand's_intrinsic_charge_e": -0.4}, {"ligand": "Cl", "count": 2, "distances_Å": {"Al–Cl": 2.141}, "bond_order": 0.83, "relaxed_force_constant_N_per_m": 206, "ligand's_intrinsic_charge_e": -0.44}, {"ligand": "NHMe2", "count": 1, "distances_Å": {"Al–N": 2.019}, "bond_order": 0.41, "relaxed_force_constant_N_per_m": 134, "ligand's_intrinsic_charge_e": 0.27}], "angles_degrees": {"C–Al–Cl": [116, 117], "C–Al–N": [107], "Cl–Al–Cl": [114], "Cl–Al–N": [99, 100]}, "centre's_charge_e": {"intrinsic": 1.0, "Bader": 2.4}, "dipole_moment_D": 6.19, "highest_filled_level_eV": -7.85, "orbital_gap_eV": 7.18, "zero_point_energy_kJ_per_mol": 355.8, "entropy_at_298_K_J_per_mol_K": 436, "strongest_harmonic_infrared_bands_[cm⁻¹,km/mol]": [[516, 97], [662, 72], [672, 80], [690, 88], [1039, 79]], "atoms_Å": "Al 0.000 0.000 0.000; C -1.771 0.171 -0.792; H -2.167 -0.790 -1.137; H -2.477 0.550 -0.048; H -1.790 0.867 -1.633; Cl 0.153 -1.301 1.694; Cl 1.167 1.786 0.155; C 2.511 -1.238 -0.869; N 1.118 -1.052 -1.311; C 1.054 -0.476 -2.663; H 2.985 -0.260 -0.798; H 3.060 -1.861 -1.578; H 2.514 -1.701 0.116; H 0.676 -1.967 -1.331; H 0.016 -0.418 -2.987; H 1.627 -1.077 -3.372; H 1.467 0.532 -2.630"}}, {"species": "AlMeCl2", "name": "dichloro(methyl)aluminium", "formula": "CH3AlCl2", "spin": "singlet", "starts_relaxed": {"by the learned potential": 24, "by DFT, until clearly higher": 3}, "in_PBE0-D3(BJ)": {"bonds_to_the_centre": [{"ligand": "Me", "count": 1, "distances_Å": {"Al–C": 1.927}, "bond_order": 0.84, "relaxed_force_constant_N_per_m": 249, "ligand's_intrinsic_charge_e": -0.35}, {"ligand": "Cl", "count": 2, "distances_Å": {"Al–Cl": 2.09}, "bond_order": 0.95, "relaxed_force_constant_N_per_m": 259, "ligand's_intrinsic_charge_e": -0.37}], "angles_degrees": {"C–Al–Cl": [121, 122], "Cl–Al–Cl": [116]}, "centre's_charge_e": {"intrinsic": 1.09, "Bader": 2.35}, "dipole_moment_D": 2.06, "highest_filled_level_eV": -8.89, "orbital_gap_eV": 7.95, "zero_point_energy_kJ_per_mol": 101.7, "entropy_at_298_K_J_per_mol_K": 343, "strongest_harmonic_infrared_bands_[cm⁻¹,km/mol]": [[421, 20], [569, 106], [664, 36], [701, 89], [720, 125]], "atoms_Å": "Al 0.000 0.000 0.000; C -1.059 0.596 1.495; H -0.999 -0.094 2.337; H -2.108 0.681 1.201; H -0.736 1.586 1.824; Cl 0.456 1.287 -1.582; Cl 0.739 -1.949 -0.143"}}, {"species": "HNMe2", "name": "dimethylamine", "formula": "C2H7N", "smiles": "CNC", "spin": "singlet"}], "run_times": ["search over shapes, conformers and spins, with the learned potential OrbMol-v2, 3 runs (7 to 17 atoms): 16 to 57 s each on 4 vCPUs (AMD EPYC, Intel Xeon).", "PBE0-D3(BJ) relaxations and vibrations, in the DFT code (17 atoms): 148 s on 8 vCPUs (AMD EPYC).", "single points in four functionals, with PBE0's charges and bond orders, in the DFT code (17 atoms): 82 s on 8 vCPUs (AMD EPYC).", "PBE0-D3(BJ) relaxations and vibrations, in the DFT code, 2 runs (7 to 10 atoms): 17 to 74 s each on 4 vCPUs (AMD EPYC).", "single points in four functionals, with PBE0's charges and bond orders, in the DFT code, 2 runs (7 to 10 atoms): 28 to 30 s each on 4 vCPUs (AMD EPYC).", "CCSD(T) in a triple-zeta basis, and MP2 in a quadruple-zeta one, in the DFT code (17 atoms): 201 s on 16 vCPUs (AMD EPYC).", "CCSD(T) in a triple-zeta basis, and MP2 in a quadruple-zeta one, in the DFT code, 2 runs (7 to 10 atoms): 11 to 20 s each on 8 vCPUs (AMD EPYC).", "PBE0-D3(BJ) single points of the two unrelaxed fragments, in the DFT code (7 atoms): 6 s on 4 vCPUs (AMD EPYC)."]}